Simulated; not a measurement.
{"formula": "Ba7In2Se6F8", "space_group": "C2/m", "property": "Seebeck coefficient against doping and temperature", "of": {"carriers": "electrons"}, "method": {"name": "Boltzmann equation at a constant relaxation time, on HSE06's bands with spin–orbit coupling, as our own script fitted them to its levels and r²SCAN's", "program": "The DFT code and BoltzTraP2 26.3.1", "known_error": "In our only tests with gaps over 1 eV in r²SCAN, on three oxides and TiCoSb, whose gaps reach 2.2 eV, it fell short of all 14 measured coefficients, typically by a third. Our checks add no k-points between the lines that a note describes, so a value can occasionally be off by several times what they show, above all where many bands cross near an edge, as in a supercell."}, "notes": ["Each mass is that of one parabolic band with as many electrons and the same conductivity or Seebeck coefficient.", "While one sign of carrier conducts, the coefficient depends on how the relaxation time changes with energy, and not on its length. The second set of values has scattering in proportion to the density of states, which in doped crystals missed measurements by more, nearly always falling short, and sometimes had the wrong sign.", "The highest power factor is sought among the dopings of 10¹⁷ to 10²¹ per cm³ that give the coefficient the carriers' own sign, and leave the Fermi level within 0.5 eV of the gap.", "Doping only moves the Fermi level in the static crystal's bands, which is crude at 10²¹ per cm³. Phonon drag and polarons are left out, and whether the crystal can be so doped or so heated isn't calculated.", "The remaining notes are on the crystal's structure and ground state.", "The gap in r²SCAN is typically 20 to 30% too narrow, by our tests."], "caution": "Some of these results are doubtful; see the notes after them.", "values": {"net_doping_per_cm3": [1e+18, 1e+19, 1e+20, 1e+21], "seebeck_coefficient_microvolt_per_K": {"300 K": [-425, -235, -81, null], "600 K": [-515, -319, -135, null], "900 K": [-559, -362, -170, null]}, "seebeck_coefficient_with_scattering_by_density_of_states_microvolt_per_K": {"300 K": [-363, -177, -62, null], "600 K": [-467, -274, -111, null], "900 K": [-525, -329, -150, null]}, "seebeck_coefficient_by_axis_microvolt_per_K": {"best conducting": {"300 K": [-431, -242, -85, null], "600 K": [-523, -326, -142, null], "900 K": [-568, -371, -179, null]}, "second": {"300 K": [-418, -228, -70, null], "600 K": [-496, -298, -107, null], "900 K": [-527, -328, -129, null]}, "third": {"300 K": [-370, -175, -6, null], "600 K": [-434, -236, null, null], "900 K": [-471, -273, null, null]}}, "conductivity_over_relaxation_time_1e18_per_ohm_m_s": {"300 K": [0.073, 0.72, 6.5, null], "600 K": [0.066, 0.66, 6.1, null], "900 K": [0.061, 0.61, 5.8, null]}, "conductivity_over_relaxation_time_by_axis_1e18_per_ohm_m_s": {"best conducting": {"300 K": [0.16, 1.6, 15, null], "600 K": [0.16, 1.6, 15, null], "900 K": [0.15, 1.5, 15, null]}, "second": {"300 K": [0.045, 0.43, 3.6, null], "600 K": [0.037, 0.36, 3.1, null], "900 K": [0.03, 0.3, 2.5, null]}, "third": {"300 K": [0.012, 0.11, 0.37, null], "600 K": [0.0063, 0.058, null, null], "900 K": [0.0039, 0.037, null, null]}}, "fermi_level_above_the_conduction_band_bottom_eV": {"300 K": [-0.06, 0.01, 0.12, null], "600 K": [-0.18, -0.06, 0.1, null], "900 K": [-0.32, -0.14, 0.07, null]}, "conductivity_mass_in_electron_masses": {"300 K": [0.39, 0.39, 0.44, null], "600 K": [0.43, 0.43, 0.46, null], "900 K": [0.46, 0.46, 0.49, null]}, "seebeck_mass_in_electron_masses": {"300 K": [0.59, 0.6, 0.61, null], "600 K": [0.59, 0.59, 0.57, null], "900 K": [0.56, 0.55, 0.53, null]}, "highest_power_factor_over_relaxation_time_1e10_W_per_m_K2_s": {"300 K": 5.1, "600 K": 11, "900 K": 17}, "doping_at_that_power_factor_per_cm3": {"300 K": 4e+19, "600 K": 7e+19, "900 K": 1e+20}, "seebeck_coefficient_at_that_power_factor_microvolt_per_K": {"300 K": -134, "600 K": -160, "900 K": -167}, "gap_of_these_bands_eV": 2.12}, "structure": {"cell": {"a": 24.162, "b": 4.412, "c": 10.941, "beta": 106.85}, "sites": [["Ba", "2a", 0, 0, 0], ["Ba", "4i", 0.1721, 0, 0.24], ["Ba", "4i", 0.3654, 0, 0.0988], ["Ba", "4i", 0.4578, 0, 0.6457], ["In", "4i", 0.1716, 0, 0.624], ["Se", "4i", 0.0674, 0, 0.6336], ["Se", "4i", 0.2383, 0, 0.8496], ["Se", "4i", 0.3113, 0, 0.4994], ["F", "4i", 0.064, 0, 0.2604], ["F", "4i", 0.113, 0, 0.9968], ["F", "4i", 0.3835, 0, 0.836], ["F", "4i", 0.4766, 0, 0.1203]], "relaxed_in": "r²SCAN", "starting_structure": "a measured one from the Crystallography Open Database"}, "ground_state": {"method": "r²SCAN", "program": "dft", "energy_above_hull_meV_per_atom": 0, "magnetic_order": "none"}, "notes_on_the_results": {"notes": ["The bands are r²SCAN's, corrected by a fit to HSE06's own levels at 36 k-points. Near the edges the fit misses a point that is left out of it by about 3 meV, on average.", "The bands have a gap of 2.12 eV, against a gap of 1.66 eV in r²SCAN with spin–orbit coupling.", "Within 0.3 eV of their bottom, the conduction bands have minima at Γ (one valley).", "The sums count the calculated bands' states within 1.2 eV of the band edges, with BoltzTraP2's limit on the Fermi function's argument (fd._FD_XMAX) set to 60. For the second set, our script finds the mean squared velocity at each energy in bins of 0.005 meV, on up to eight randomly shifted k-meshes.", "BoltzTraP2 interpolated the bands from 530 k-points that symmetry leaves distinct, and misses further points near the edges by about 1 meV. The crystal's lattice planes lie up to 11.6 Å apart, so each k-point near a band edge was put on a line of 16 across the zone, at right angles to those planes. As a check, the sums were repeated with lines of half as many, and with a Fourier series that is smoother from one line to the next, each time with other random shifts. That changes the given tables of Seebeck coefficients and conductivities by 1% or less, with a coefficient's size taken as at least 86 μV/K and at most 500. The values along an axis are null wherever it conducts under 2% as well as the best, since the fit's errors of a few meV can exceed the bands' own dispersion along it.", "A Seebeck coefficient is also null where the Fermi level would lie over 0.5 eV beyond the gap, which wasn't calculated.", "The values without an axis are for grains of all orientations side by side. In so low a symmetry the axes are the conductivity's principal ones, which are found anew at each doping and temperature. It can conduct under 5% as well along the third as it does at best, so the coefficient there is of little use."]}, "run_times": {"this_property": ["r²SCAN+SOC single point with band energies, 6 runs (23 atoms, 25 k-points): from 22 s (bands at 7 k-points) to 69 s (bands at 49 k-points) on 16 vCPUs (AMD EPYC), summing to 4.8 min.", "Gaussian-process model of a hybrid's correction to the bands, 3 runs: 1 s each on 4 vCPUs (Intel Xeon), summing to 3 s.", "HSE06+SOC single point with band energies, 5 runs (23 atoms, 10 k-points, bands at 6 k-points, light settings): 85 s to 1.9 min each on 32 vCPUs (AMD EPYC), summing to 8.2 min.", "r²SCAN+SOC single point with band energies, 6 runs (23 atoms, 25 k-points): from 2.1 min (bands at 66 k-points) to 3.9 min (bands at 67 k-points) on 16 vCPUs (Intel Xeon), summing to 20 min.", "BoltzTraP2, band interpolation and Boltzmann transport, 3 runs (23 atoms, 11 bands): from 9 s (272 irreducible k-points) to 13 s (530 irreducible k-points) on 4 vCPUs (AMD EPYC), summing to 35 s.", "BoltzTraP2, band interpolation and search for valleys (23 atoms, 11 bands, 135 irreducible k-points): 3 s on 4 vCPUs (AMD EPYC).", "Together these used 11 vCPU-hours."]}}